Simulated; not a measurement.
{"formula": "Y12Ni6Sn", "space_group": "Im-3", "property": "surface energy and work function", "of": {"face": "(1 1 0)", "termination": "half a plane of Sn, with YNi at 0.81 Å beneath it as cut"}, "method": {"name": "r²SCAN on a slab", "program": "dft", "known_error": "In our r²SCAN tests on four faces of Fe and Ni, work functions were 0.25 to 1.0 eV too low, and Fe's mean surface energy matched measurement; other magnets' are untested."}, "notes": ["The slab was started in the crystal's magnetic order, and no other was tried at the face.", "The surface stress is rough: in our test on one face of a metal, it went from 0.8 to 1.9 N/m with the mesh and the thickness.", "The cut leaves half of one plane on each side, and a face that ends in a whole plane can have very different values.", "The cut breaks 20.9 Y–Y (3.58 to 3.68 Å), 9.0 Y–Sn (3.49 Å), 6.0 Y–Ni (2.90 Å) and 1.5 Ni–Ni (2.34 Å) bonds per nm², for the two new faces together.", "The slab is bare and stoichiometric. A learned potential (PET-OMat) chose its cut and starting positions, from which r²SCAN relaxed it. A reconstruction may have been missed, and no other thickness was tried.", "The values leave out spin–orbit coupling."], "caution": "The crystal's structure or ground state is in some doubt; see the notes after the results.", "structure": {"cell": {"a": 9.735}, "sites": [["Y", "24g", 0, 0.189, 0.3045], ["Ni", "12e", 0.1203, 0, 0.5], ["Sn", "2a", 0, 0, 0]], "relaxed_in": "r²SCAN", "starting_structure": "a calculated one from the Materials Cloud three-dimensional crystals database, as copied in the data set Massive Atomic Diversity", "slab": {"atoms": 76, "thickness_A": 13.8, "surface_cell": {"a": 8.43, "b": 16.14, "gamma": 100.0}}}, "values": {"surface_energy_J_per_m2": 1.15, "work_function_eV": 3.51, "tensile_surface_stress_averaged_over_directions_N_per_m": 0.4, "outer_atoms_move_out_from_slab_middle_A": {"Sn": -0.36}}, "ground_state": {"method": "r²SCAN", "program": "dft", "energy_above_hull_meV_per_atom": 0, "magnetic_order": "ferromagnetic", "kind_of_order_is_decided_in_this_method": false}, "notes_on_the_results": {"notes": ["Another cut of this face gives 1.16 J/m², as the mean of its two sides.", "The remaining notes are on the crystal's structure and ground state.", "The magnetic order is undecided, since a rougher run with opposed spins, which are slight within the atomic spheres, ended near or below parallel spins and wasn't followed up. DFT often gives a metal weak moments that the real one lacks, so this one's may not be real."]}, "run_times": {"this_property": ["The learned potential PET-OMat, first guess at the structure, which DFT may not use (19 atoms): 11 s on 4 vCPUs (Intel Xeon).", "The learned potential PET-OMat, screening and relaxations of candidate slabs, 4 runs (at most 96 atoms): from 45 s (1 face) to 2.9 min (8 faces) on 16 vCPUs, summing to 5.6 min.", "r²SCAN relaxation in a fixed cell, 5 runs (spin-polarised, cell with vacuum): from 4.2 min (57 atoms, 16 k-points, 5 steps) to 38 min (76 atoms, 15 k-points, 11 steps) on 16 vCPUs (AMD EPYC), summing to 65 min.", "r²SCAN single point, 9 runs (spin-polarised): from 3.6 min (19 atoms, 504 k-points) to 15 min (76 atoms, 28 k-points, cell with vacuum) on 16 vCPUs (AMD EPYC), summing to 77 min.", "Together these used 39 vCPU-hours.", "These runs were for 5 cuts of its faces together."]}}